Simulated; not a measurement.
{"formula": "Ca2MgFeO6", "space_group": "C2/m", "property": "relaxed structure and formation energy", "method": {"name": "r²SCAN+U (U = 2.5 eV on Fe)", "program": "dft", "known_error": "On oxides and halides with a U in our tests, it missed measured formation enthalpies by 0.03 eV per atom and volumes by 1% on average. Its competing phases and elements may have used any of our builds. Put on one zero, their energies agreed within 0.13 meV per atom in nine of ten, but about one magnetic run in fifty ended in another state."}, "notes": ["A learned potential took the relaxation's first steps, and DFT finished it. No distortion of lower symmetry was looked for, except any that an order of spins or orbitals brings, so the crystal may be unstable against one.", "The hull is built from a list of measured and predicted phases of these elements, in the same method. Most of those were relaxed by a learned potential and then loosely by DFT, which in a few left the potential's cell as it was.", "The energies of the metals with a U, and of O₂, F₂ and Cl₂, each have a shift that is fitted to measured formation enthalpies.", "The states at the Fermi level are averaged over about 0.1 eV.", "A label such as O1 counts that element's sites, in the structure's order.", "The formation energy is relative to fcc Ca, hcp Mg, Fe's fitted energy and O₂'s fitted energy.", "Our list of phases has no other structure of this formula, so none was compared.", "r²SCAN+U can choose the wrong magnetic order, or give one to a crystal that really has none."], "caution": "Some of these results are doubtful; see the notes after them.", "structure": {"cell": {"a": 9.26, "b": 5.334, "c": 5.394, "beta": 125.38}, "sites": [["Ca", "4i", 0.2489, 0, 0.7428], ["Mg", "2a", 0, 0, 0], ["Fe", "2d", 0, 0.5, 0.5], ["O", "4i", 0.2629, 0, 0.1918], ["O", "8j", 0.0377, 0.26, 0.3015]], "relaxed_in": "r²SCAN+U (U = 2.5 eV on Fe)", "before_relaxation": {"source": "a calculated one from the Alexandria database", "space_group": "I4/m", "cell": {"a": 5.397, "c": 7.771}, "sites": [["Ca", "4d", 0, 0.5, 0.25], ["Mg", "2a", 0, 0, 0], ["Fe", "2b", 0, 0, 0.5], ["O", "4e", 0, 0, 0.2604], ["O", "8h", 0.2056, 0.3184, 0]]}}, "values": {"formation_energy_eV_per_atom": -2.293, "energy_above_hull_meV_per_atom": 109, "band_gap_eV": 0.0, "states_at_fermi_level_per_eV_per_atom": 0.41, "unenhanced_sommerfeld_coefficient_mJ_per_K2_per_mol_of_atoms": 0.95, "density_g_per_cm3": 3.92, "volume_Å3_per_atom": 10.86, "magnetic_order": "ferromagnetic", "kind_of_order_is_decided_in_this_method": true, "net_moment_μB_per_formula_unit": 4.0, "dimensions_of_bonding": 3, "is_polar": false, "nearest_neighbours_Å": {"Fe–O": 1.83, "Mg–O": 2.01, "Ca–O": 2.35}, "neighbours": {"Ca": "11 O at 2.35 to 2.92 Å [1 more O at 3.05 Å]", "Mg": "6 O (4 at 2.01 and 2 at 2.02 Å) [MgO₆ octahedron]", "Fe": "6 O at 1.83 Å [FeO₆ octahedron]", "O1": "1 Fe at 1.83 Å, 1 Mg at 2.02 Å and 3 Ca (1 at 2.35 and 2 at 2.70 Å)", "O2": "1 Fe at 1.83 Å, 1 Mg at 2.01 Å and 4 Ca (2 at 2.45 to 2.48 and 2 at 2.88 to 2.92 Å)"}, "shortest_distances_of_other_pairs_Å": {"Ca–Fe": 3.26, "Ca–Mg": 3.27, "Ca–Ca": 3.75, "Mg–Fe": 3.78}, "lowest_mixture_of_other_formulas": [{"formula": "CaFeO3", "space_group": "Pnma", "share_of_atoms": 0.5, "formation_energy_eV_per_atom": -2.231, "structure_is_from": "the Materials Project"}, {"formula": "CaO2", "space_group": "C2/c", "share_of_atoms": 0.3, "formation_energy_eV_per_atom": -2.259, "structure_is_from": "OQMD"}, {"formula": "MgO", "space_group": "Fm-3m", "share_of_atoms": 0.2, "formation_energy_eV_per_atom": -3.047, "structure_is_from": "the Materials Project"}], "energy_above_that_mixture_meV_per_atom": 109}, "notes_on_the_results": {"notes": ["The crystal's relaxation began in space group I4/m with 10 atoms in the primitive cell, and didn't keep that symmetry.", "Through its 11 O, Ca shares faces with 4 Ca, 3 Mg and 3 Fe, edges with 2 Ca, 1 Mg and 1 Fe, and corners with 10 Ca. Through its 6 O, Mg shares faces with 6 Ca, edges with 2 Ca, and corners with 6 Fe. Through its 6 O, Fe shares faces with 6 Ca, edges with 2 Ca, and corners with 6 Mg.", "Occupations of the d shells' natural orbitals, out of 1 for each spin, with U = 2.5 eV on Fe: Fe, majority 0.99 × 3, 0.63 × 2 and minority 0.45, 0.44, 0.24 × 2, 0.23.", "The electrons with a U may settle in several states, and this is the lowest that a search found in this cell.", "Its Fermi level lies about 0.4 eV below a gap of about 1.0 eV, with 1 hole between them for every 10 atoms.", "The crystal comes out as a metal with its U, which suits insulators: a U favours moments, and an order of charges or orbitals that would open a gap can be missed."]}, "run_times": {"relaxation_and_ground_state": ["The learned potential PET-OMat, first guess at the structure, which DFT may not use (10 atoms): 13 s on 4 vCPUs (AMD EPYC).", "r²SCAN+U single point, 21 runs (10 atoms): from 6 s (75 k-points, spin-polarised) to 19 s (108 k-points, spin-polarised) on 4 vCPUs (AMD EPYC), summing to 4.7 min.", "r²SCAN+U single point, 33 runs (spin-polarised): from 8 s (10 atoms, 8×8×8 k-mesh, light settings) to 65 s (40 atoms, 128 k-points, light settings) on 16 vCPUs (AMD EPYC), summing to 8.9 min.", "r²SCAN+U search for the lowest filling of the orbitals, 2 runs (10 atoms, 3×3×3 k-mesh, spin-polarised, light settings): 26 to 29 s each on 4 vCPUs (AMD EPYC).", "r²SCAN+U search for the lowest filling of the orbitals (40 atoms, 9 k-points, spin-polarised, light settings): 10 s on 16 vCPUs (AMD EPYC).", "r²SCAN+U relaxation, 16 runs (spin-polarised): from 13 s (10 atoms, 7×7×7 k-mesh, 6 steps) to 2.9 min (40 atoms, 256 k-points, 4 steps) on 16 vCPUs (AMD EPYC), summing to 26 min.", "r²SCAN+U single point (10 atoms, 245 k-points, light settings): 10 s on 4 vCPUs (AMD EPYC).", "r²SCAN+U single point with band energies, 2 runs (10 atoms, 9×9×9 k-mesh, spin-polarised): 25 s (bands at 36 k-points) and 38 s (bands at 868 k-points) on 16 vCPUs (AMD EPYC).", "Together these used 10 vCPU-hours."]}}